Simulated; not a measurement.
{"formula": "SmSbTe", "space_group": "P4/nmm", "property": "surface energy and work function", "of": {"face": "(1 0 0)", "termination": "SmSbTe, with SmSbTe at 2.14 Å beneath it as cut"}, "method": {"name": "r²SCAN+rVV10 on a slab", "program": "our DFT code", "known_error": "In our r²SCAN tests, work functions were 0.2 eV too low on average and up to 0.7 (37 faces of 16 crystals), and five elements' mean surface energies within 21% of measurement; compounds' are untested."}, "notes": ["The surface stress is rough: in our test on one face of a metal, it went from 0.8 to 1.9 N/m with the mesh and the thickness.", "The cut breaks 9.9 Sm–Te (3.18 Å), 5.0 Sb–Sb (3.03 Å) and 5.0 Sm–Sb (3.37 Å) bonds per nm², for the two new faces together.", "The slab is bare and stoichiometric. A learned potential (PET-OMat) chose its cut and starting positions, from which r²SCAN+rVV10 relaxed it. A reconstruction may have been missed, and no other thickness was tried.", "The values leave out spin–orbit coupling.", "The remaining notes are on the crystal's structure and ground state.", "Sm is calculated as trivalent, with its 4f electrons held in the core, so their moment and levels are left out. Its PAW file is pslibrary's, regenerated with an added f projector that was set by agreement with VASP.", "Sm's empty 4f level may really lie below the conduction band, and narrow the gap.", "The ground state's values with spin–orbit coupling are our DFT code's without it, plus the changes that VASP finds in r²SCAN, since our DFT code can't add it with our PAW files that hold 4f electrons in the core."], "structure": {"origin_choice": 2, "cell": {"a": 4.285, "c": 9.423}, "sites": [["Sm", "2c", 0.25, 0.25, 0.2758], ["Sb", "2a", 0.75, 0.25, 0], ["Te", "2c", 0.25, 0.25, 0.6234]], "relaxed_in": "r²SCAN+rVV10", "starting_structure": "a calculated one from the Materials Project", "slab": {"atoms": 24, "thickness_A": 17.1, "surface_cell": {"a": 4.29, "b": 9.42, "gamma": 90.0}}}, "values": {"surface_energy_J_per_m2": 0.97, "work_function_eV": 4.41, "tensile_surface_stress_averaged_over_directions_N_per_m": 0.6, "outer_atoms_move_out_from_slab_middle_A": {"Sm": -0.33, "Sb": 0.08, "Te": 0.22}}, "ground_state": {"method": "r²SCAN+rVV10", "program": "our DFT code", "energy_above_hull_meV_per_atom": 0, "magnetic_order_without_4f_moments": "none"}, "notes_on_the_results": {"notes": ["The slab has a gap of 0.18 eV, at whose middle the Fermi level is taken.", "Another cut of this face gives 1.01 J/m²."]}, "run_times": {"this_property": ["The learned potential PET-OMat, first guess at the structure, which DFT may not use (6 atoms): 11 s on 4 vCPUs (AMD EPYC).", "The learned potential PET-OMat, screening and relaxations of candidate slabs, 3 runs (at most 128 atoms): from 35 s (1 face) to 1.8 min (12 faces) on 16 vCPUs, summing to 3.0 min.", "Our DFT code, r²SCAN+rVV10 relaxation in a fixed cell, 4 runs (cell with vacuum): from 14 s (12 atoms, 81 k-points, 4 steps) to 2.4 min (48 atoms, 20 k-points, 6 steps) on 16 vCPUs (AMD EPYC), summing to 4.5 min.", "Our DFT code, r²SCAN+rVV10 single point, 6 runs: from 12 s (12 atoms, 169 k-points, cell with vacuum) to 2.6 min (48 atoms, 42 k-points, cell with vacuum) on 16 vCPUs (AMD EPYC), summing to 4.9 min.", "Our DFT code, r²SCAN+rVV10 single point, 2 runs (6 atoms): 17 s (1,183 k-points) and 30 s (1,248 k-points) on 4 vCPUs (AMD EPYC).", "Our DFT code, r²SCAN+rVV10 single point with band energies, 2 runs (24 atoms, 78 k-points, bands at 21 k-points, cell with vacuum): 50 to 63 s each on 16 vCPUs (AMD EPYC).", "Together these used 3.9 vCPU-hours.", "These runs were for 4 cuts of its faces together."]}}